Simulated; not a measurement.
{"title": "SiF₄ leaving (*O)SiF₃, with a neighbour's F, on amorphous SiO₂ with 4.1 F per nm² (after 2 HF), at site 1", "sort": "elimination of a saturated product", "process": "chemical etching, by neutral molecules or atoms in a vacuum, with no ions, light or solvent", "equation": "(*O)SiF₃ + *Si–F → *O–*Si + SiF₄(g)", "notation": "A star marks an atom that is bound to the rest of the solid, a dot a dangling bond, and (g) one molecule or atom in the gas.", "surface": "amorphous SiO₂ with 4.1 F per nm². The surface had already been through (*O)₃SiF + HF(g) → (*O)₂SiF₂ + *OH. Then came (*O)₂SiF₂ + HF(g) → (*O)SiF₃ + *OH. Each earlier step gave the lowest such product that a search found, whatever its barrier. The values are those of this slab's site 1 alone, and a glass's other sites can differ widely, even with the same formula.", "series": [{"series": "A surface atom takes a neighbour's end group (the atom's end groups: F₃; the atom's bonds to the solid: 1; the earlier steps: 2 × HF; the group that moves: F)", "what_changes": "the surface and its site", "here": "amorphous SiO₂ with 4.1 F per nm²; site 1; (*O)SiF₃"}], "method": {"slab": "The slab was cut from a glass that the learned potential PET-MAD-S 1.6 quenched from the melt, and that r²SCAN+rVV10 relaxed to zero stress. Its lower part is held, and the cut bonds there are capped with H or OH. That potential chose which silanols to condense, and annealed the top, and r²SCAN+rVV10 then chose among several forms. F took the place of every silanol's OH, and one Si bears two. For this record DFT relaxed all but the 34 held atoms of the slab's 99 (Si₂₉H₈O₅₄F₈), in a periodic cell of 12.05 by 12.04 Å at 91° (1.45 nm²) that is 22.5 Å high. The cell's sides and the held atoms' places were set beforehand, with our DFT code, another plane-wave PAW code.", "dft": "Plane-wave PAW DFT in VASP 6.6.1, with a cutoff of 500 eV, the Γ point alone, Gaussian smearing of 0.01 eV and a dipole correction. Each gas is one molecule in a box, at the same cutoff. The PAW datasets are VASP's F_GW_new, H_GW, O_GW_new and Si, whose projectors are applied in real space on slabs. Structures were converged on r²SCAN+rVV10's own forces, to 0.03 eV/Å unless a doubt says otherwise, by our optimiser, in which a learned potential only chooses the next point. Each energy is then a single point from a fresh start, with its total moment held at a whole number. Where a closed shell on a slab had orbitals that polarise easily, or a narrow gap, a start with opposed moments was tried too, and a triplet if that won, if the gap was narrow or, in r²SCAN+rVV10, if one atom had filled and empty levels close together. A molecule with a small gap was tried at other total moments. Other methods began from r²SCAN+rVV10's moments, and on a slab kept an open shell's total. The lowest state is given, and that search can miss a lower one. The values in HSE06-D3(BJ), rev-vdW-DF2 and RPBE are such single points on r²SCAN+rVV10's structures, and not those methods' own minima or saddles. RPBE has no dispersion term, so can put a state that dispersion binds, as it does a large adsorbed molecule, far too high. Short launches in RPBE start each run, seed its spins, and print the charges of r²SCAN+rVV10's orbitals, which they then hold still. Their energies and forces, of which VASP can warn, aren't used. HSE06's exact exchange is on VASP's coarser grid (PRECFOCK = Fast), which by an estimate puts about 1% of such cases off by 0.02 to 0.05 eV, or over 10% of a small value.", "search": "Paths were searched with the potential PET-MAD (PET-MAD-S 1.6, learned from r²SCAN without spin), with D3(BJ) added. From 2 choices of reacting atoms it relaxed 103 poses with the bonds half made, tried to climb from 11 of them to saddles, and drove the bonds from 10 other starts, and found 17 paths, repeats included. 6 of the lowest paths were then tried in DFT. The record gives the lowest, preferring those without side reactions. Each saddle has a negative curvature in DFT, and was followed down on both sides. A lower path, or another reaction altogether, may exist. Beside those counts, a second search from 26 new starts, with another learned potential, offered DFT two further paths. The lowest product was also sought by a second search, from new starts.", "clusters": "A value “on a cluster” is the slab's in HSE06-D3(BJ), plus the named method's less HSE06-D3(BJ)'s on H5F5O3Si3, which is cut from each structure around the reacting atoms, with H on its 5 cut bonds. A gas is its own cluster. Those runs are PySCF's, all-electron and scalar-relativistic (X2C), with density fitting and no counterpoise correction. The functionals are in x2c-TZVPPall with added diffuse functions, and the VV10 and rVV10 terms are evaluated on densities that were converged without them. CCSD(T) is on restricted Hartree–Fock orbitals in x2c-TZVPPall, with a frozen core, and without the empty natural orbitals that MP2 and HSE06 hardly fill. MP2 adds those orbitals and the step to x2c-QZVPPall with diffuse functions, without extrapolating. Whatever the cluster leaves out, such as most of a molecule's binding by dispersion, stays the hybrid's. As a test of the cut, the change from r²SCAN+rVV10 to HSE06-D3(BJ) in the barrier differs by 0.01 eV between cluster and slab, or 0% of that value. In six steps of deposition, ωB97M-V's values on a cluster lay a mean 0.07 eV (6%) from its values on the whole slab in our DFT code, mostly binding more, and 0.19 eV (25%) for one adsorption.", "zero_point_terms": "They are harmonic, from the vibrations of 11 atoms at and around the reacting bonds, with all the others held. DFT's are from central differences of 0.03 Å, which soften the turning of an X–H, so that a free H₂'s or HF's reads up to about 200i cm⁻¹. "}, "known_errors": ["Against seven measured activation energies of eliminations from silanes, halodisilanes and germanes in the gas, r²SCAN+rVV10 with zero-point terms was off by 0.18 eV on average (8%), and missed our mark on the changes between like reactions (0.28 eV off, or about 100% of their mean size). On those molecules ωB97M-V (7%) and CCSD(T) (5%) met our marks. Taking SiF₂, SiCl₂, GeCl₂ or GeBr₂ out of a whole dimer on a perfect (100) terrace needed about twice the energy that their measured desorption temperatures imply (2.1 eV or 93% more, for an assumed prefactor of 10¹⁴ per second), which missed our mark, so a real face probably loses them by another route. These checks, and any counts of repeated searches, are from calculations in our DFT code, another code. The quickest 26 of 28 steps that were searched afresh in both codes had the same sort of outcome, though in one a search found only a part of the path. Their r²SCAN+rVV10 barriers and other energies differed by a mean 0.018 eV (under 2%), and by at most 0.05 eV but for two reaction energies (0.13 and 0.28 eV), whose searches probably found different products. The other 2 weren't compared.", "In a random 44 steps with a whole barrier, a harder search from another seed moved that by a mean 0.04 eV (3%), and lowered no highest saddle by over 0.05 eV, but in two it found only a barrier 0.3 or 0.5 eV (5 or 48%) higher. Of eight with a partial or stray path, it lowered one by 1.05 eV (75% of those barriers' mean). Of 11 with no barrier, it gave a saddle in one. ", "Energies are electronic ones, extrapolated to no smearing, with no zero-point, thermal or entropy terms and no spin–orbit coupling. They hold for this slab and coverage, and the slab's size wasn't varied for this case.", "A surface that earlier steps prepared may not be in its lowest form. "], "reacting_bonds": {"mechanism_searched": "The reacting Si atom takes F from a nearby atom, and leaves. The two atoms that lose a bond are free to join.", "site_and_mechanism": "from a nearby atom", "bonds_to_form": ["Si74–F93"], "bonds_to_break": ["Si72–F93", "Si74–O63"], "pairs_that_the_search_drew_together": ["Si72–O63"]}, "outcome": "One saddle was found on the path.", "values": [{"quantity": "barrier", "definition": "The energy of the saddle less that of the surface before the step. The path itself starts 0.15 eV above the latter, and no barrier between those two was calculated.", "eV": {"r²SCAN+rVV10": 3.39, "CCSD(T) on a cluster": 3.61, "HSE06-D3(BJ)": 3.54, "rev-vdW-DF2": 3.12, "RPBE": 3.35, "ωB97M-V on a cluster": 3.41}, "agreement": "The slab's 3 methods with dispersion span 0.42 eV, or 12% of r²SCAN+rVV10's value.", "zero_point_term_to_add_eV": {"r²SCAN+rVV10": -0.02}}, {"quantity": "reverse barrier", "definition": "The energy of the saddle less that of the path's end.", "eV": {"r²SCAN+rVV10": 1.24, "CCSD(T) on a cluster": 1.43, "HSE06-D3(BJ)": 1.36, "rev-vdW-DF2": 1.2, "RPBE": 1.37, "ωB97M-V on a cluster": 1.28}, "agreement": "The slab's 3 methods with dispersion span 0.16 eV, or 13% of r²SCAN+rVV10's value.", "zero_point_term_to_add_eV": {"r²SCAN+rVV10": 0.0}}, {"quantity": "reaction energy", "definition": "The energy of the products apart less that of the surface before the step. It's negative where the step releases energy. The surface after is the lowest of 4 relaxed forms.", "eV": {"r²SCAN+rVV10": 2.62, "CCSD(T) on a cluster": 2.62, "HSE06-D3(BJ)": 2.63, "rev-vdW-DF2": 2.32, "RPBE": 1.68, "ωB97M-V on a cluster": 2.61}, "agreement": "The slab's 3 methods with dispersion agree on the sign, and span 0.31 eV, or 12% of r²SCAN+rVV10's value. RPBE, without dispersion, has the same sign as r²SCAN+rVV10.", "zero_point_term_to_add_eV": {"r²SCAN+rVV10": -0.05}}, {"quantity": "reaction energy before anything leaves", "definition": "The energy of the path's end less that of the surface before the step.", "eV": {"r²SCAN+rVV10": 2.15, "CCSD(T) on a cluster": 2.18, "HSE06-D3(BJ)": 2.18, "rev-vdW-DF2": 1.93, "RPBE": 1.98, "ωB97M-V on a cluster": 2.13}, "agreement": "The slab's 3 methods with dispersion agree on the sign, and span 0.25 eV, or 12% of r²SCAN+rVV10's value. RPBE, without dispersion, has the same sign as r²SCAN+rVV10.", "zero_point_term_to_add_eV": {"r²SCAN+rVV10": -0.03}}, {"quantity": "desorption energy of what leaves", "definition": "The energy of the products apart less that of the path's end. It includes the surface's relaxation afterwards, and no barrier to it was searched for.", "eV": {"r²SCAN+rVV10": 0.47, "CCSD(T) on a cluster": 0.45, "HSE06-D3(BJ)": 0.46, "rev-vdW-DF2": 0.39, "RPBE": -0.3, "ωB97M-V on a cluster": 0.48}, "agreement": "The slab's 3 methods with dispersion agree on the sign, and span 0.08 eV, or 17% of r²SCAN+rVV10's value. RPBE, without dispersion, has the opposite sign to r²SCAN+rVV10.", "zero_point_term_to_add_eV": {"r²SCAN+rVV10": -0.03}}], "rate_constants": {"about": "log₁₀ of rates in s⁻¹ over one saddle at one site, by harmonic transition-state theory. Each takes its method's energies, and r²SCAN+rVV10's quantum vibrations of the atoms that the zero-point terms cover, with those under 50 cm⁻¹ raised to that. The spread is that of the methods with dispersion. It isn't the whole error, since tunnelling, other paths, anharmonic motion and the other atoms' entropy are left out. None is given where a barrier is too low for the theory, or from a molecule that the method binds by under 3kT. They haven't been checked against measurements, and aren't rates of growth or etching.", "tables": [{"of": "From the surface before the step over the saddle.", "rates": [{"celsius": 25, "log10_per_second": {"r²SCAN+rVV10": -45.5, "CCSD(T) on a cluster": -49.3, "HSE06-D3(BJ)": -48.1, "rev-vdW-DF2": -41.1, "RPBE": -44.9, "ωB97M-V on a cluster": -46.0}, "spread_in_decades": 8.2}, {"celsius": 250, "log10_per_second": {"r²SCAN+rVV10": -21.2, "CCSD(T) on a cluster": -23.3, "HSE06-D3(BJ)": -22.6, "rev-vdW-DF2": -18.6, "RPBE": -20.8, "ωB97M-V on a cluster": -21.4}, "spread_in_decades": 4.7}, {"celsius": 600, "log10_per_second": {"r²SCAN+rVV10": -8.2, "CCSD(T) on a cluster": -9.5, "HSE06-D3(BJ)": -9.1, "rev-vdW-DF2": -6.7, "RPBE": -8.0, "ωB97M-V on a cluster": -8.4}, "spread_in_decades": 2.8}]}, {"of": "Backwards from the path's end over the saddle.", "rates": [{"celsius": 25, "log10_per_second": {"r²SCAN+rVV10": -9.9, "CCSD(T) on a cluster": -13.1, "HSE06-D3(BJ)": -11.9, "rev-vdW-DF2": -9.2, "RPBE": null, "ωB97M-V on a cluster": -10.6}, "spread_in_decades": 3.9}, {"celsius": 250, "log10_per_second": {"r²SCAN+rVV10": -1.0, "CCSD(T) on a cluster": -2.9, "HSE06-D3(BJ)": -2.2, "rev-vdW-DF2": -0.6, "RPBE": null, "ωB97M-V on a cluster": -1.4}, "spread_in_decades": 2.3}, {"celsius": 600, "log10_per_second": {"r²SCAN+rVV10": 3.7, "CCSD(T) on a cluster": 2.6, "HSE06-D3(BJ)": 3.0, "rev-vdW-DF2": 4.0, "RPBE": null, "ωB97M-V on a cluster": 3.5}, "spread_in_decades": 1.4}]}]}, "notes": ["A separate search over sites and conformers found no product of this equation alone that lies more than 0.05 eV below this path's."], "states": {"about": "All of these are r²SCAN+rVV10's, unless a key names another method. An atom's number is its place in the cell, and a bonded neighbour is any atom within about 1.3 times the sum of the covalent radii, which at a saddle can be a mere contact. Energies count from the surface before the step, with any arriving gas far away. An imaginary wavenumber is from DFT's curvature along a direction that the optimiser's model gave, so its size is roughly a lower limit. A slab's gap and edges are those of the whole thin slab at its k-points, surface states and underside included, so they aren't the material's own. Where a molecule has no bound empty level, its LUMO is a state of its box. The dipole is the whole cell's, and is positive where its positive end is on top. Bader's charges are from VASP's smooth valence density, in basins that critic2 found, and in tests lay up to 0.23 e from those of our DFT code (about 6% of Si's, and 10% of H's). ", "in_order": [{"state": "the surface before the step", "is": "a minimum", "energy_eV": 0.0, "lengths_Å": {"Si74–F93": 3.86, "Si72–F93": 1.57, "Si74–O63": 1.6, "Si72–O63": 3.34}, "bonded_neighbours_Å": {"O63": "Si74 1.60, Si48 1.61", "Si72": "F92 1.57, F93 1.57, O60 1.60, O70 1.62", "Si74": "F98 1.56, F96 1.57, F94 1.57, O63 1.60", "F93": "Si72 1.57"}, "bader_charges_e": {"O63": -1.62, "Si72": 3.28, "Si74": 3.29, "F93": -0.84}, "gap_eV": {"r²SCAN+rVV10": 6.56, "HSE06-D3(BJ)": 7.71}, "band_edges_from_the_vacuum_eV": {"r²SCAN+rVV10": {"highest_filled": -8.7, "lowest_empty": -2.14}, "HSE06-D3(BJ)": {"highest_filled": -9.68, "lowest_empty": -1.97}}, "dipole_e_Å": -0.75, "angles_deg": {"Si74–O63–Si48": 144}}, {"state": "the path's start", "is": "a minimum", "energy_eV": 0.15, "lengths_Å": {"Si74–F93": 3.15, "Si72–F93": 1.57, "Si74–O63": 1.58, "Si72–O63": 3.58}}, {"state": "the saddle", "is": "a saddle", "energy_eV": 3.39, "lengths_Å": {"Si74–F93": 1.68, "Si72–F93": 2.17, "Si74–O63": 1.87, "Si72–O63": 1.83}, "angles_deg": {"Si72–F93–Si74": 97, "O63–Si74–F93": 77}, "bonded_neighbours_Å": {"O63": "Si48 1.74, Si72 1.83, Si74 1.87", "Si72": "F92 1.57, F93 2.17, O60 1.60, O70 1.63, O63 1.83", "Si74": "F96 1.57, F98 1.61, F94 1.61, F93 1.68, O63 1.87", "F93": "Si74 1.68, Si72 2.17"}, "bader_charges_e": {"O63": -1.62, "Si72": 3.25, "Si74": 3.29, "F93": -0.84}, "gap_eV": {"r²SCAN+rVV10": 6.06, "HSE06-D3(BJ)": 7.26}, "dipole_e_Å": -0.88}, {"state": "the path's end", "is": "a minimum", "energy_eV": 2.15, "lengths_Å": {"Si74–F93": 1.57, "Si72–F93": 3.76, "Si74–O63": 3.22, "Si72–O63": 1.66}, "bonded_neighbours_Å": {"O63": "Si48 1.65, Si72 1.66", "Si72": "F92 1.57, O60 1.58, O70 1.64, O63 1.66", "Si74": "F98 1.56, F96 1.56, F94 1.57, F93 1.57", "F93": "Si74 1.57"}, "bader_charges_e": {"O63": -1.61, "Si72": 3.27, "Si74": 3.3, "F93": -0.83}, "gap_eV": {"r²SCAN+rVV10": 6.21, "HSE06-D3(BJ)": 7.39}, "dipole_e_Å": -0.72}, {"state": "the surface after the step", "is": "a minimum", "lengths_Å": {"Si72–O63": 1.65}, "bonded_neighbours_Å": {"O63": "Si48 1.65, Si72 1.65", "Si72": "F92 1.57, O60 1.58, O70 1.65, O63 1.65"}, "bader_charges_e": {"O63": -1.61, "Si72": 3.27}, "gap_eV": {"r²SCAN+rVV10": 6.27, "HSE06-D3(BJ)": 7.43}, "band_edges_from_the_vacuum_eV": {"r²SCAN+rVV10": {"highest_filled": -8.64, "lowest_empty": -2.38}, "HSE06-D3(BJ)": {"highest_filled": -9.62, "lowest_empty": -2.19}}, "dipole_e_Å": -0.71}, {"state": "the leaving gas", "is": "a molecule of SiF₄", "lengths_Å": {"Si74–F93": 1.56}, "bonded_neighbours_Å": {"Si74": "F96 1.56, F94 1.56, F93 1.56, F98 1.56", "F93": "Si74 1.56"}, "bader_charges_e": {"Si74": 3.3, "F93": -0.82}, "homo_lumo_gap_eV": {"r²SCAN+rVV10": 10.5, "HSE06-D3(BJ)": 11.51}}]}, "structures": {"about": "Positions in Å of the reacting groups and the atoms that hold them, with the vacuum along +z. The minima and saddles are r²SCAN+rVV10's. The slab is periodic in its plane, so two bonded atoms may be printed a cell apart.", "the path's start": "Si48 7.53 2.56 11.94; O60 8.02 6.04 13.10; O63 6.77 3.27 13.17; O70 9.76 6.76 14.99; Si72 8.31 6.13 14.68; Si74 5.51 3.56 14.08; F92 7.25 7.01 15.42; F93 8.22 4.67 15.26; F94 4.20 3.05 13.40; F96 5.36 5.09 14.40; F98 5.65 2.78 15.45", "the saddle": "Si48 7.61 2.67 12.00; O60 8.20 5.84 12.65; O63 7.34 3.62 13.43; O70 9.65 5.38 14.70; Si72 8.17 5.12 14.07; Si74 6.26 3.07 14.87; F92 7.13 5.95 14.91; F93 7.63 3.70 15.62; F94 5.67 1.99 13.83; F96 5.19 4.22 14.90; F98 5.97 2.15 16.16", "the path's end": "Si48 7.68 2.64 12.00; O60 7.82 6.00 12.98; O63 7.51 3.49 13.41; O70 9.69 5.23 14.52; Si72 8.15 4.89 14.06; Si74 4.44 3.30 14.39; F92 7.32 5.03 15.39; F93 5.41 2.74 15.50; F94 4.73 2.45 13.10; F96 4.71 4.81 14.11; F98 2.99 3.08 14.88"}, "notes_on_the_results": {"doubts": ["This is one patch of 1.5 nm² of one glass, whose sites differ from each other and from other patches'. It has strained small rings, and hollows about 5 Å deep. Its highest filled level lies at its back."]}, "run_times": ["search for the lowest product with the learned potential PET-MAD and D3(BJ), 3 runs (97 to 99 atoms): 467 to 794 s each on 16 vCPUs (AMD EPYC).", "relaxations with the learned potential PET-MAD and D3(BJ) (99 atoms): 539 s on 8 vCPUs (AMD EPYC).", "search for the step's paths with the learned potential PET-MAD and D3(BJ) (99 atoms): 2,226 s on 16 vCPUs (Intel Xeon).", "starts for a second search with the learned potential PET-MAD and D3(BJ) (99 atoms): 354 s on 8 vCPUs (AMD EPYC).", "searches for saddles and their ends with a learned potential, and not DFT (99 atoms): 94 s on one shared H100.", "single points on a second search's paths with the learned potential PET-MAD and D3(BJ) (99 atoms): 71 s on 4 vCPUs (Intel Xeon).", "first guesses at the step's saddles with the learned potential PET-MAD and D3(BJ) (99 atoms): 437 s on 16 vCPUs (AMD EPYC).", "relaxations with a learned potential, and not DFT (94 atoms): 5 s on one shared H100.", "checks of the proposed structures with the learned potential PET-MAD and D3(BJ) (99 atoms): 43 s on 8 vCPUs (Intel Xeon).", "single points of a molecule or a capped cluster in HSE06-D3(BJ), ωB97M-V, r²SCAN+rVV10, in a triple-zeta basis, in PySCF, 3 runs (16 atoms): 92 to 108 s each on 16 vCPUs (AMD EPYC, Intel Xeon).", "CCSD(T) of a molecule or a capped cluster in a triple-zeta basis, with MP2 in a quadruple-zeta one, in PySCF, 3 runs (16 atoms): 1,576 to 2,071 s each on 16 vCPUs (AMD EPYC, Intel Xeon).", "single points of a molecule or a capped cluster in HSE06-D3(BJ), ωB97M-V, r²SCAN+rVV10, in a triple-zeta basis, in PySCF, 2 runs (5 to 11 atoms): 41 to 70 s each on 8 vCPUs (Intel Xeon).", "CCSD(T) of a molecule or a capped cluster in a triple-zeta basis, with MP2 in a quadruple-zeta one, in PySCF, 2 runs (5 to 11 atoms): 35 to 107 s each on 8 vCPUs (Intel Xeon)."]}